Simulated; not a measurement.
{"formula": "Ag2BeSiS4", "space_group": "I-4", "property": "point defect", "of": {"defect": "N on S's site"}, "method": {"name": "DD-RSH-CAM supercell at one k-point, with the atoms held where r²SCAN left them after a search in PBEsol, and corrected for its size", "program": "VASP 6.6.1, with our DFT code for the band gap and the permittivities, and pydefect 0.10.1 for the correction", "known_error": "Four deep acceptors' levels were 0.4 to 1.2 eV deeper than measured."}, "notes": ["Charges from +1 to −1 were calculated, in a supercell of 48 atoms whose images lie 10.1 Å apart. There, at one mean-value k-point, away from Γ, VASP relaxed eight defect structures with PBEsol, and then, with r²SCAN, the best at each charge that the defect held. A relaxation stops, often at its first step in the second functional, once it is predicted to gain under 4 meV more in the first or 8 meV in the second, and that gain is counted. One that runs out of steps may have up to 50 meV left. The size correction (after Kumagai and Oba) uses a static permittivity of 8.1 to 8.6 by axis.", "Only the nearest neighbours are listed, so longer bonds may be left out.", "The remaining notes are on the crystal's structure and ground state.", "r²SCAN puts Cu's and Ag's filled d levels too high, so such a compound's gap is typically 0.6 to 1.1 eV too narrow, and can close."], "caution": "Some of these results are doubtful; see the notes after them.", "values": {"host_band_gap_eV": 3.93, "stable_charges": [0, -1], "further_charges_may_be_stable": true, "transition_levels": [{"charges": "0/-1", "above_valence_band_eV": 0.76, "below_conduction_band_eV": 3.17}]}, "structure": {"cell": {"a": 5.63, "c": 9.646}, "sites": [["Ag", "2a", 0, 0, 0], ["Ag", "2c", 0, 0.5, 0.25], ["Be", "2b", 0, 0, 0.5], ["Si", "2d", 0, 0.5, 0.75], ["S", "8g", 0.1858, 0.25, 0.6232]], "relaxed_in": "r²SCAN", "starting_structure": "a calculated one from the Alexandria database"}, "ground_state": {"method": "r²SCAN", "program": "our DFT code", "energy_above_hull_meV_per_atom": 0, "magnetic_order": "none"}, "notes_on_the_results": {"notes": ["VASP then ran DD-RSH-CAM on three of the defect's structures and on the perfect cell, with the atoms held. Those are the states that were stable in r²SCAN or might become so, and the hybrid hasn't tested any other charge. The valence-band top is the perfect cell's highest level, moved by r²SCAN's step from its k-point to the true top, and the gap of 3.9 eV is DD-RSH-CAM's by our DFT code. DD-RSH-CAM's share of exact exchange falls from 100% at short range to 17% at long range, which is the inverse of the crystal's electronic permittivity, and is half way between at 0.4 Å.", "As the Fermi level rises through the gap, the defect's charge goes from 0 to −1. (0/−1) lies 0.76 eV above the valence-band top and 3.17 eV below the conduction-band bottom. No positive state was found to be stable in the gap (but no starting structure put a second hole into the first one's distortion).", "Counting from the valence-band top, the study from r²SCAN's energies, in HSE06's gap of 3.4 eV, has (0/−1) at 0.62 eV. That puts (0/−1) 2.76 eV below HSE06's conduction-band bottom. That study's energy at a charge of 0 isn't plain r²SCAN's, whose self-interaction tends to spread a carrier. The trapped hole's energy is taken from its orbital, as calculated in the same structure without that carrier.", "At a charge of −1, it has 1 Be at 1.61 Å, 1 Si at 1.67 Å and 2 Ag at 2.31 Å, where S had 1 Be at 2.12 Å, 1 Si at 2.14 Å and 2 Ag at 2.56 Å, and lies 0.3 Å off the site. At a charge of 0, with one unpaired electron and 53% of the atoms' spin on one N, it has 1 Be at 1.69 Å, 1 Si at 1.72 Å and 2 Ag at 2.26 Å, where S had 1 Be at 2.12 Å, 1 Si at 2.14 Å and 2 Ag at 2.56 Å, and lies 0.3 Å off the site.", "At a charge of 0, DD-RSH-CAM leaves a force of 0.8 eV/Å, net of any in the perfect cell, on an atom, so that state might gain up to some tenths of an eV by relaxing. With self-interaction taken out, the study in r²SCAN traps a hole 0.62 eV from the valence-band top, at a charge of 0. Methods can differ by half an eV or more on such a carrier, even on one structure."]}, "run_times": {"this_property": ["Our DFT code, r²SCAN DFPT permittivity and Born charges with their ground state (8 atoms, 5×5×5 k-mesh, further k-points of its own for the field's response): 11 s on 16 vCPUs (AMD EPYC).", "Our DFT code, RPA@r²SCAN dielectric matrix at one q-point with its ground state (8 atoms, 4 k-points, 638 empty bands, 150 eV screening cutoff): 9 s on 16 vCPUs (AMD EPYC).", "Our DFT code, DD-RSH-CAM single point (8 atoms, 4×4×4 k-mesh): 23 s on 16 vCPUs (AMD EPYC).", "Our DFT code, DD-RSH-CAM's screened stand-in single point with band energies (8 atoms, 4×4×4 k-mesh, bands at 1 k-point): 35 s on 16 vCPUs (AMD EPYC).", "Our DFT code, r²SCAN single point (8 atoms, 4×4×4 k-mesh): 11 s on 4 vCPUs (AMD EPYC 7R43).", "Our DFT code, HSE06 single point with band energies (8 atoms, 4×4×4 k-mesh, bands at 1 k-point): 13 s on 16 vCPUs (AMD EPYC).", "Our DFT code, r²SCAN single point with band energies (8 atoms, 5×5×5 k-mesh, bands at 4 k-points): 7 s on 4 vCPUs (Intel Xeon 6975P-C).", "Our DFT code, r²SCAN DFPT Γ-point phonons, permittivity and Born charges with their ground state (8 atoms, 5×5×5 k-mesh, further k-points of its own for the field's response): 87 s on 4 vCPUs (Intel Xeon Platinum 8488C).", "pydefect, finite-size charge corrections, 13 runs: 2 to 3 s each on 4 vCPUs (AMD EPYC), summing to 30 s.", "Its runs, timed or not, include those on the perfect crystal, and the semilocal search for the defect's structures."]}}